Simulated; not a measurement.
{"title": "SiH₃CH₃(g) → SiH₃* + CH₃*, at two neighbouring top atoms (bare Si and bare Si) on otherwise H-covered Si(111)", "sort": "dissociative adsorption", "process": "epitaxy on Si from the vapour, or its doping, pretreatment or contamination", "equation": "SiH₃CH₃(g) → SiH₃* + CH₃*", "surface": "H-covered Si(111): unreconstructed. Each dangling bond bears H, except at the reacting site. The site is two neighbouring top atoms (Si and Si), which are bare. What it costs to uncover a site isn't counted. In the equation, * marks a group on the surface.", "molecules": ["methylsilane"], "series": [{"series": "dissociative adsorption, as the face changes (reaction: SiH₃CH₃(g) → SiH₃* + CH₃*; crystal: Si; cover of the other sites: H)", "what_changes": "the face", "here": "(111), at two neighbouring top atoms (bare Si and bare Si)"}, {"series": "dissociative adsorption, as the reaction changes (crystal: Si; face: (111); cover of the other sites: H; at two neighbouring top atoms (bare Si and bare Si))", "what_changes": "the reaction", "here": "SiH₃CH₃(g) → SiH₃* + CH₃*"}], "method": {"slab": "The slab has 8 atomic layers, and was built at the bulk's r²SCAN+rVV10 lattice constants. Its lowest two layers are held, as is the underside's ending of H. The top's reconstruction and cover were chosen, and weren't tested against others. For this record DFT relaxed all but the 27 held atoms of the slab's 88 (Si₇₂H₁₆), in a periodic cell of 11.53 by 11.53 Å at 120° (1.15 nm²) that is 30 Å high.", "dft": "Plane-wave PAW DFT in our DFT code, with a cutoff of 510 eV (around which the plane waves fade out), a 2×2 mesh of k-points shifted from Γ by 0.5 and 0.5 of a step, Gaussian smearing of 0.02 eV and a dipole correction. Each gas is one molecule in a box, at the same cutoff. Structures were converged on r²SCAN+rVV10's own forces, to 0.03 eV/Å unless a doubt says otherwise, by our optimiser, in which a learned potential only chooses the next point. Each energy is then a single point with a search for lower electronic states, magnetic ones included. The values in HSE06-D3(BJ), rev-vdW-DF2 and RPBE are such single points on r²SCAN+rVV10's structures, and not those methods' own minima or saddles. RPBE has no dispersion term, so can put a state that dispersion binds, as it does a large adsorbed molecule, far too high.", "search": "Paths were searched with the potential PET-MAD (PET-MAD-S 1.6, learned from r²SCAN without spin), with D3(BJ) added. From 2 choices of reacting atoms it relaxed 98 poses with the bonds half made, tried to climb from 5 of them to saddles, and drove the bonds from 10 other starts, and found 8 paths, repeats included. 3 of the lowest paths were then tried in DFT. The record gives one that runs downhill from the gas if there is one, and otherwise the lowest, preferring those without side reactions. Each saddle has a negative curvature in DFT, and was followed down on both sides. A lower path, or another reaction altogether, may exist. Any barrier between the gas and the path's start wasn't searched for in DFT.", "zero_point_terms": "They are harmonic, from the vibrations of 15 atoms at and around the reacting bonds, with all the others held. Each is for r²SCAN+rVV10's own states, and needn't suit a method whose value is between others."}, "known_errors": ["This sort of step missed our check against measurements. Against 3 measured activation energies of hydrides' and HCl's sticking on Si(001) and Ge(001), with zero-point terms added and the lowest of our mechanisms for each, r²SCAN+rVV10 was off by 0.33 eV on average (98% of their mean size), and too low in each. On the same structures the error was 0.26 eV (77%) in HSE06-D3(BJ), 0.21 eV (62%) in rev-vdW-DF2, 0.19 eV (57%) in RPBE. An apparent activation energy of sticking is only a rough measure of the saddle's energy from the gas.", "In 94 random steps of this kind, a second search with two to four times the tries found a path more than 0.1 eV lower, or one with no barrier, in 6, where barriers averaged 1.0 eV. Six slower ones hadn't ended, and neither search can find a mechanism that wasn't among its routes.", "On our structures, mostly of non-metals, VASP's single points repeated 133 of r²SCAN+rVV10's barriers to 0.008 eV on average (1% of their mean size), and 159 reaction energies to 0.012 eV (1%). A finer k-mesh moved such values by under 0.01 eV on average (under 1%), and by 0.17 eV at most.", "Energies are electronic ones, extrapolated to no smearing, with no zero-point, thermal or entropy terms and no spin–orbit coupling. They hold for this slab and coverage, and the slab's size wasn't varied for this case."], "reacting_bonds": {"site_and_mechanism": "SiH₃ goes to a surface Si atom and CH₃ to the other", "bonds_to_form": ["Si89–Si5", "C90–Si1"], "bonds_to_break": ["Si89–C90"]}, "outcome": "One saddle was found on the path.", "values": [{"quantity": "barrier", "definition": "The energy of the saddle less that of the adsorbed complex. The path itself starts 0.32 eV above the latter, and no barrier between those two was calculated.", "eV": {"r²SCAN+rVV10": 0.95, "HSE06-D3(BJ)": 0.9, "rev-vdW-DF2": 1.01, "RPBE": 1.09}, "agreement": "The slab's 3 methods with dispersion span 0.11 eV, or 12% of r²SCAN+rVV10's value.", "zero_point_term_to_add_eV": {"r²SCAN+rVV10": -0.01}}, {"quantity": "saddle's energy from the gas", "definition": "The energy of the saddle less that of the reactants apart. It's negative where the saddle lies below the gas's level.", "eV": {"r²SCAN+rVV10": 0.66, "HSE06-D3(BJ)": 0.48, "rev-vdW-DF2": 0.48, "RPBE": 1.13}, "agreement": "The slab's 3 methods with dispersion agree on the sign, and span 0.18 eV, or 27% of r²SCAN+rVV10's value. RPBE, without dispersion, has the same sign as r²SCAN+rVV10.", "zero_point_term_to_add_eV": {"r²SCAN+rVV10": 0.0}}, {"quantity": "reverse barrier", "definition": "The energy of the saddle less that of the path's end.", "eV": {"r²SCAN+rVV10": 3.2, "HSE06-D3(BJ)": 3.19, "rev-vdW-DF2": 3.06, "RPBE": 3.06}, "agreement": "The slab's 3 methods with dispersion span 0.14 eV, or 4% of r²SCAN+rVV10's value.", "zero_point_term_to_add_eV": {"r²SCAN+rVV10": -0.04}}, {"quantity": "largest rise", "definition": "Each method's own largest rise from one state to a later one, between the reactants and the products, among the states that it calculated. In r²SCAN+rVV10 it's from the adsorbed complex to the saddle.", "eV": {"r²SCAN+rVV10": 0.95, "HSE06-D3(BJ)": 0.9, "rev-vdW-DF2": 1.01, "RPBE": 1.13}, "agreement": "The slab's 3 methods with dispersion span 0.11 eV, or 12% of r²SCAN+rVV10's value.", "zero_point_term_to_add_eV": {"r²SCAN+rVV10": -0.01}}, {"quantity": "adsorption energy", "definition": "The energy of the adsorbed complex less that of the reactants apart. It's negative where the gas binds, before it reacts. Only places near the reacting sites were searched.", "eV": {"r²SCAN+rVV10": -0.29, "HSE06-D3(BJ)": -0.42, "rev-vdW-DF2": -0.52, "RPBE": 0.03}, "agreement": "The slab's 3 methods with dispersion agree on the sign, and span 0.23 eV, or 79% of r²SCAN+rVV10's value.", "zero_point_term_to_add_eV": {"r²SCAN+rVV10": 0.01}}, {"quantity": "reaction energy", "definition": "The energy of the path's end less that of the reactants apart. It's negative where the step releases energy. The product is the minimum in which this path ends, and may not be the lowest.", "eV": {"r²SCAN+rVV10": -2.54, "HSE06-D3(BJ)": -2.71, "rev-vdW-DF2": -2.58, "RPBE": -1.93}, "agreement": "The slab's 3 methods with dispersion agree on the sign, and span 0.17 eV, or 7% of r²SCAN+rVV10's value. RPBE, without dispersion, has the same sign as r²SCAN+rVV10.", "zero_point_term_to_add_eV": {"r²SCAN+rVV10": 0.03}}], "rate_constants": {"about": "log₁₀ of rates in s⁻¹ over one saddle at one site, by harmonic transition-state theory. Each takes its method's energies, and r²SCAN+rVV10's quantum vibrations of the atoms that the zero-point terms cover, with those under 50 cm⁻¹ raised to that. The spread is that of the methods with dispersion. It isn't the whole error, since tunnelling, other paths, anharmonic motion and the other atoms' entropy are left out. None is given where a barrier is too low for the theory, or from a molecule that the method binds by under 3kT. They haven't been checked against measurements, and aren't rates of growth or etching.", "tables": [{"of": "From the gas over the saddle. It's for a free site and an ideal gas at 1 Torr, and holds while adsorbed molecules mostly desorb again. None is given where they would mostly fill the site.", "rates": [{"celsius": 400, "log10_per_second": {"r²SCAN+rVV10": -3.6, "HSE06-D3(BJ)": -2.3, "rev-vdW-DF2": -2.3, "RPBE": -7.2}, "spread_in_decades": 1.3}, {"celsius": 600, "log10_per_second": {"r²SCAN+rVV10": -2.3, "HSE06-D3(BJ)": -1.3, "rev-vdW-DF2": -1.3, "RPBE": -5.0}, "spread_in_decades": 1.0}, {"celsius": 800, "log10_per_second": {"r²SCAN+rVV10": -1.5, "HSE06-D3(BJ)": -0.6, "rev-vdW-DF2": -0.6, "RPBE": -3.7}, "spread_in_decades": 0.9}, {"celsius": 1000, "log10_per_second": {"r²SCAN+rVV10": -0.9, "HSE06-D3(BJ)": -0.1, "rev-vdW-DF2": -0.1, "RPBE": -2.7}, "spread_in_decades": 0.8}]}, {"of": "From the adsorbed complex over the saddle. The molecule can desorb instead, so this doesn't rank gases by how readily they react.", "rates": [{"celsius": 400, "log10_per_second": {"r²SCAN+rVV10": 4.6, "HSE06-D3(BJ)": 5.0, "rev-vdW-DF2": 4.2, "RPBE": null}, "spread_in_decades": 0.8}, {"celsius": 600, "log10_per_second": {"r²SCAN+rVV10": 6.2, "HSE06-D3(BJ)": 6.5, "rev-vdW-DF2": 5.9, "RPBE": null}, "spread_in_decades": 0.6}, {"celsius": 800, "log10_per_second": {"r²SCAN+rVV10": 7.2, "HSE06-D3(BJ)": 7.4, "rev-vdW-DF2": 7.0, "RPBE": null}, "spread_in_decades": 0.4}, {"celsius": 1000, "log10_per_second": {"r²SCAN+rVV10": null, "HSE06-D3(BJ)": 8.1, "rev-vdW-DF2": 7.7, "RPBE": null}}]}, {"of": "Backwards from the path's end over the saddle.", "rates": [{"celsius": 400, "log10_per_second": {"r²SCAN+rVV10": -11.4, "HSE06-D3(BJ)": -11.3, "rev-vdW-DF2": -10.3, "RPBE": -10.3}, "spread_in_decades": 1.1}, {"celsius": 600, "log10_per_second": {"r²SCAN+rVV10": -5.9, "HSE06-D3(BJ)": -5.9, "rev-vdW-DF2": -5.1, "RPBE": -5.1}, "spread_in_decades": 0.8}, {"celsius": 800, "log10_per_second": {"r²SCAN+rVV10": -2.5, "HSE06-D3(BJ)": -2.5, "rev-vdW-DF2": -1.8, "RPBE": -1.8}, "spread_in_decades": 0.7}, {"celsius": 1000, "log10_per_second": {"r²SCAN+rVV10": -0.1, "HSE06-D3(BJ)": -0.1, "rev-vdW-DF2": 0.4, "RPBE": 0.4}, "spread_in_decades": 0.5}]}]}, "states": {"about": "All of these are r²SCAN+rVV10's, unless a key names another method. An atom's number is its place in the cell, and a bonded neighbour is any atom within about 1.3 times the sum of the covalent radii, which at a saddle can be a mere contact. Energies count from the surface before the step, with any arriving gas far away. An imaginary wavenumber is from DFT's curvature along a direction that the optimiser's model gave, so its size is a lower limit. Stiff vibrations are the harmonic ones above 1300 cm⁻¹, of the atoms around the reacting bonds alone. Bader's charges are left out where their basins were doubtful, and on a slab with covalent bonds between like atoms, where their signs can mislead. Löwdin's are on another scale, and are too positive by the electrons that their orbitals miss, as their mean shows. Atoms' moments are Hirshfeld's. A slab's gap and edges are those of the whole thin slab at its k-points, surface states and underside included, so they aren't the material's own. Those points omit Γ, so they can overstate even the slab's gap, and serve only to compare states. Where a molecule has no bound empty level, its LUMO is a state of its box. The dipole is the whole cell's, and is positive where its positive end is on top.", "in_order": [{"state": "the surface before the step", "is": "a minimum", "bonded_neighbours_Å": {"Si1": "Si10 2.33, Si14 2.33, Si13 2.33", "Si5": "Si18 2.33, Si14 2.33, Si17 2.33"}, "loewdin_charges_e": {"Si1": 0.03, "Si5": 0.03, "mean of all atoms": 0.04}, "moments_muB": {"cell": 0.0, "Si1": -0.58, "Si5": 0.58}, "gap_eV": {"r²SCAN+rVV10": 1.05, "HSE06-D3(BJ)": 1.42}, "band_edges_from_the_vacuum_eV": {"r²SCAN+rVV10": {"highest_filled": -5.02, "lowest_empty": -3.98}, "HSE06-D3(BJ)": {"highest_filled": -5.24, "lowest_empty": -3.82}}, "dipole_e_Å": -0.02}, {"state": "the arriving gas", "is": "a molecule of SiCH₆", "lengths_Å": {"Si89–C90": 1.87}, "stiff_vibrations_per_cm": [1457, 1458, 2216, 2217, 2221, 3039, 3117, 3118], "bonded_neighbours_Å": {"Si89": "H96 1.48, H95 1.48, H94 1.48, C90 1.87", "C90": "H92 1.09, H93 1.09, H91 1.09, Si89 1.87"}, "loewdin_charges_e": {"Si89": 0.74, "C90": -0.77, "mean of all atoms": 0.04}, "homo_lumo_gap_eV": {"r²SCAN+rVV10": 8.06, "HSE06-D3(BJ)": 8.33}}, {"state": "the adsorbed complex", "is": "a minimum off the path, the lowest that was found with the gas whole, which may lie at another site", "energy_eV": -0.29, "lengths_Å": {"Si89–C90": 1.85, "H95–Si1": 1.74, "Si89–Si1": 3.22}, "stiff_vibrations_per_cm": [1438, 1448, 1929, 2242, 2280, 3024, 3103, 3126], "bonded_neighbours_Å": {"Si1": "H95 1.74, Si14 2.34, Si10 2.34, Si13 2.34", "Si89": "H94 1.47, H96 1.48, H95 1.56, C90 1.85", "C90": "H93 1.09, H91 1.09, H92 1.09, Si89 1.85", "H95": "Si89 1.56, Si1 1.74"}, "loewdin_charges_e": {"Si1": 0.27, "Si89": 0.87, "C90": -0.76, "H95": -0.12, "mean of all atoms": 0.04}, "gap_eV": {"r²SCAN+rVV10": 0.98, "HSE06-D3(BJ)": 1.38}, "dipole_e_Å": 0.45, "other_bonds_since_the_reactants": "Si1–H95 formed"}, {"state": "the path's start", "is": "a minimum", "energy_eV": 0.03, "lengths_Å": {"Si89–Si5": 5.0, "C90–Si1": 3.0, "Si89–C90": 1.88}}, {"state": "the saddle", "is": "a saddle", "energy_eV": 0.66, "lengths_Å": {"Si89–Si5": 3.18, "C90–Si1": 2.05, "Si89–C90": 2.15}, "angles_deg": {"C90–Si89–Si5": 79, "Si89–C90–Si1": 143}, "imaginary_wavenumber_per_cm": 370, "stiff_vibrations_per_cm": [1396, 2150, 2255, 2294, 2922, 3087, 3197], "bonded_neighbours_Å": {"Si1": "C90 2.05, Si14 2.34, Si13 2.35, Si10 2.36", "Si5": "Si14 2.36, Si17 2.37, Si18 2.38", "Si89": "H95 1.47, H96 1.47, H94 1.49, C90 2.15", "C90": "H91 1.08, H93 1.10, H92 1.10, Si1 2.05, Si89 2.15"}, "loewdin_charges_e": {"Si1": 0.32, "Si5": -0.26, "Si89": 0.73, "C90": -0.71, "mean of all atoms": 0.04}, "gap_eV": {"r²SCAN+rVV10": 1.25, "HSE06-D3(BJ)": 1.66}, "dipole_e_Å": 0.4}, {"state": "the path's end", "is": "a minimum", "energy_eV": -2.54, "lengths_Å": {"Si89–Si5": 2.34, "C90–Si1": 1.89, "Si89–C90": 4.08}, "stiff_vibrations_per_cm": [1441, 1446, 2197, 2207, 2207, 3020, 3101, 3107], "bonded_neighbours_Å": {"Si1": "C90 1.89, Si10 2.35, Si13 2.35, Si14 2.35", "Si5": "Si89 2.34, Si17 2.35, Si18 2.35, Si14 2.35", "Si89": "H94 1.49, H95 1.49, H96 1.49, Si5 2.34", "C90": "H92 1.09, H91 1.09, H93 1.09, Si1 1.89"}, "loewdin_charges_e": {"Si1": 0.37, "Si5": 0.01, "Si89": 0.39, "C90": -0.72, "mean of all atoms": 0.04}, "gap_eV": {"r²SCAN+rVV10": 1.26, "HSE06-D3(BJ)": 1.67}, "dipole_e_Å": 0.08}]}, "structures": {"about": "Positions in Å of the reacting groups and the atoms that hold them, with the vacuum along +z. The slab is periodic in its plane, so two bonded atoms may be printed a cell apart. The minima and saddles are r²SCAN+rVV10's.", "the path's start": "Si1 0.07 2.24 17.21; Si5 1.94 5.58 18.04; Si10 0.01 -0.05 16.88; Si13 -1.94 3.36 16.87; Si14 1.99 3.49 16.95; Si17 0.12 6.61 16.94; Si18 3.77 6.61 16.94; Si89 0.26 3.03 21.99; C90 -0.01 2.54 20.20; H91 -1.06 2.30 20.02; H92 0.29 3.40 19.59; H93 0.62 1.67 19.96; H94 -0.12 1.91 22.89; H95 1.69 3.36 22.21; H96 -0.57 4.21 22.31", "the saddle": "Si1 0.05 2.29 17.51; Si5 1.89 5.47 17.96; Si10 0.00 -0.01 16.96; Si13 -1.95 3.34 16.86; Si14 1.96 3.43 16.77; Si17 0.08 6.59 16.93; Si18 3.75 6.59 16.98; Si89 1.23 4.20 20.80; C90 0.30 2.77 19.48; H91 -0.35 2.23 20.16; H92 -0.02 3.78 19.18; H93 1.36 2.47 19.46; H94 0.80 3.38 21.98; H95 2.70 4.18 20.80; H96 0.51 5.48 20.89", "the path's end": "Si1 0.00 2.21 17.71; Si5 1.92 5.55 17.68; Si10 0.01 0.01 16.88; Si13 -1.91 3.32 16.90; Si14 1.91 3.32 16.91; Si17 0.00 6.66 16.90; Si18 3.84 6.66 16.89; Si89 2.00 5.68 20.01; C90 -0.03 2.16 19.60; H91 -0.84 1.52 19.95; H92 -0.17 3.15 20.01; H93 0.91 1.76 19.98; H94 0.67 5.38 20.62; H95 2.99 4.71 20.55; H96 2.40 7.05 20.42"}, "run_times": ["relaxations with the learned potential PET-MAD and D3(BJ) (88 atoms): 55 s on 8 vCPUs (AMD EPYC).", "r²SCAN+rVV10 relaxation in our DFT code, with the learned potential PET-MAD choosing the steps, 7 runs (88 to 96 atoms): 64 to 397 s each on 16 vCPUs (AMD EPYC).", "r²SCAN+rVV10 single point in our DFT code, with a search for lower electronic states, 10 runs (88 to 96 atoms): 147 to 432 s each on 16 vCPUs (AMD EPYC, Intel Xeon).", "search for the step's paths with the learned potential PET-MAD and D3(BJ) (96 atoms): 2,242 s on 16 vCPUs (AMD EPYC).", "r²SCAN+rVV10 relaxation of a molecule in our DFT code, with the learned potential PET-MAD choosing the steps (8 atoms): 19 s on 8 vCPUs (AMD EPYC).", "r²SCAN+rVV10 single point of a molecule in our DFT code, with a search for lower electronic states (8 atoms): 18 s on 8 vCPUs (AMD EPYC).", "r²SCAN+rVV10 search for saddles and their ends in our DFT code, with the learned potential PET-MAD choosing the steps (96 atoms): 2,067 s on 16 vCPUs (Intel Xeon).", "rev-vdW-DF2 single point of a molecule in our DFT code, with a search for lower electronic states (8 atoms): 14 s on 8 vCPUs (AMD EPYC).", "RPBE single point of a molecule in our DFT code, with a search for lower electronic states (8 atoms): 9 s on 8 vCPUs (AMD EPYC).", "HSE06-D3(BJ) single point of a molecule in our DFT code, with a search for lower electronic states (8 atoms): 14 s on 8 vCPUs (AMD EPYC).", "rev-vdW-DF2 single point in our DFT code, with a search for lower electronic states (88 atoms): 106 s on 16 vCPUs (AMD EPYC).", "RPBE single point in our DFT code, with a search for lower electronic states (88 atoms): 96 s on 16 vCPUs (AMD EPYC).", "HSE06-D3(BJ) single point in our DFT code, with a search for lower electronic states (88 atoms): 16 s on one H200.", "rev-vdW-DF2 single points on 3 structures in our DFT code, with a search for lower electronic states (96 atoms): 245 s on 16 vCPUs (Intel Xeon).", "RPBE single points on 3 structures in our DFT code, with a search for lower electronic states (96 atoms): 210 s on 16 vCPUs (Intel Xeon).", "HSE06-D3(BJ) single points on 3 structures in our DFT code, with a search for lower electronic states (96 atoms): 1,147 s on 16 vCPUs (Intel Xeon).", "r²SCAN+rVV10 force constants by finite differences in our DFT code, 4 runs (88 to 96 atoms): 796 to 1,641 s each on 16 vCPUs (AMD EPYC, Intel Xeon).", "r²SCAN+rVV10 force constants by finite differences in our DFT code (8 atoms): 98 s on 8 vCPUs (AMD EPYC)."]}